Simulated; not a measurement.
{"material": "β-Al₀.₅Ga₁.₅O₃/β-AlIn₀.₅Ga₀.₅O₃ on β-Al₀.₅Ga₁.₅O₃(001)", "family": "junctions of β-Ga₂O₃'s alloys", "design": {"substrate": "beta-Al0.5Ga1.5O3", "face": "001", "first": "beta-Al0.5Ga1.5O3", "second": "beta-AlIn0.5Ga0.5O3"}, "junction": "β-Al₀.₅Ga₁.₅O₃/β-AlIn₀.₅Ga₀.₅O₃ on β-Al₀.₅Ga₁.₅O₃(001)", "structure": "β-gallia", "substrate": "β-Al₀.₅Ga₁.₅O₃", "face": "(001)", "method": {"program": "dft", "version": "0.2.0 for most permittivities and relaxations of superlattices", "settings": "PAW at 520 eV. Each layer is relaxed in r²SCAN as a strained bulk crystal. Its band edges are those of a dielectric-dependent hybrid, which is PBE0 with its share of exact exchange set once to the inverse of the layer's electronic permittivity in r²SCAN. r²SCAN adds the shifts from a finer k-mesh and from spin–orbit coupling. The potentials at the atoms of an r²SCAN superlattice line up the two layers, whose middles are held while the interfaces relax, and the barriers are the mean of its two interfaces'."}, "check_against_measurements": {"summary": "The barrier for electrons was compared with 10 measured junctions of β-(Al,Ga)₂O₃ on β-Ga₂O₃ (Bhuiyan et al., 2020, 2021 and 2023; Wakabayashi et al., 2018), each a valence offset from photoemission plus measured gaps, with up to 52% Al, which was rounded to eighths. Its mean error was 0.07 eV in a value and 0.12 eV in a change between two junctions, but nine of the ten come from one laboratory and are uncertain by 0.15 to 0.2 eV, and four are on (100), which isn't offered here since its calculated value depends by up to 0.2 eV on where the alloy's cell is cut. The barrier for holes, on which the type of alignment rests, failed its check, and the face's effect, alloys with In or more Al, other substrates and the gaps are unchecked.", "properties": {"barrier for electrons": {"bar": "met", "least_change_taken_as_resolved": "0.2 eV"}}, "failed": {"barrier for holes": "an error in a change of 0.133 eV, against a bar of 0.06 and 0.125 for predicting no change"}}, "warnings": "An alloy is one small ordered cell, the interfaces are undoped, and the atoms don't vibrate. Whether a layer could be grown, or would relax its strain, separate or take another structure, is untested.", "definitions": "The barrier for electrons is the second layer's conduction edge less the first's, and that for holes is the first's valence edge less the second's. Of the four methods, the last is the result, and the only one that the check against measurements speaks of. The substrate only sets the lattice in the plane. Strain is positive under tension, against a lattice that in an alloy is interpolated linearly between calculated ones.", "barriers_from_the_first_layer_into_the_second_eV": {"r²SCAN": {"electrons": -0.234, "holes": -0.186}, "HSE06": {"electrons": -0.301, "holes": -0.191}, "dielectric-dependent hybrid": {"electrons": -0.28, "holes": -0.125}, "that hybrid with spin–orbit coupling": {"electrons": -0.28, "holes": -0.125}}, "calculated_alignment": "straddling (type I)", "layers": [{"material": "β-Al₀.₅Ga₁.₅O₃", "is_an_ordered_model_of_an_alloy": true, "strains_along_the_cell_vectors_in_the_plane_percent": [0.0, 0.0], "principal_strains_in_the_plane_percent": [0.0, 0.0], "strain_along_the_growth_percent": -0.04, "mean_bonds_A": {"Al–O": 1.941, "Ga–O": 1.989, "Ga–O in tetrahedra": 1.843}, "electronic_permittivity_r2scan": 3.56, "share_of_exact_exchange": 0.281, "orbitals_of_the_edges_r2scan": {"valence": {"O 2p": 0.984, "Ga 3d": 0.011}, "conduction": {"O 2s": 0.307, "O 2p": 0.046, "Al 3s": 0.075, "Ga 4s": 0.56, "Ga 4p": 0.012}}, "gap_eV": {"r²SCAN": 3.371, "HSE06": 4.501, "dielectric-dependent hybrid": 5.546, "that hybrid with spin–orbit coupling": 5.547}, "structure_before_relaxing_A": {"symbols": ["O", "O", "O", "O", "O", "O", "O", "O", "O", "O", "O", "O", "Al", "Ga", "Al", "Ga", "Ga", "Ga", "Ga", "Ga"], "cell": [[12.142, 0.0, 0.0], [0.0, 3.007, 0.0], [-1.381025, 0.0, 5.593022]], "positions": [[1.851517, 0.0, 0.615232], [7.922517, 1.5035, 0.615232], [5.667508, 0.0, 1.437407], [11.738508, 1.5035, 1.437407], [9.437926, 0.0, 2.44415], [3.366926, 1.5035, 2.44415], [1.323049, 0.0, 3.148871], [7.394049, 1.5035, 3.148871], [5.093466, 0.0, 4.155615], [-0.977534, 1.5035, 4.155615], [8.909457, 0.0, 4.977789], [2.838457, 1.5035, 4.977789], [7.580078, 0.0, 1.756209], [1.509078, 1.5035, 1.756209], [3.180897, 0.0, 3.836813], [9.251897, 1.5035, 3.836813], [10.76611, 0.0, 1.146569], [4.69511, 1.5035, 1.146569], [-0.005135, 0.0, 4.446452], [6.065865, 1.5035, 4.446452]]}, "structure_after_relaxing_A": {"symbols": ["O", "O", "O", "O", "O", "O", "O", "O", "O", "O", "O", "O", "Al", "Ga", "Al", "Ga", "Ga", "Ga", "Ga", "Ga"], "cell": [[12.142, 0.0, 0.0], [0.0, 3.007, 0.0], [-1.398956, 0.0, 5.590977]], "positions": [[1.877135, 0.0, 0.618716], [7.864359, 1.5035, 0.645407], [5.711244, -0.0, 1.439078], [11.747509, 1.5035, 1.44477], [9.363548, 0.0, 2.403462], [3.390356, 1.5035, 2.484016], [1.379497, -0.0, 3.187515], [7.352688, 1.5035, 3.106961], [5.0318, 0.0, 4.151899], [-1.004464, 1.5035, 4.146208], [8.865909, -0.0, 4.972262], [2.878685, 1.5035, 4.94557], [7.536525, -0.0, 1.753501], [1.518086, 1.5035, 1.78047], [3.20652, 0.0, 3.837476], [9.224958, 1.5035, 3.810507], [10.737857, 0.0, 1.147074], [4.699772, 1.5035, 1.14132], [0.005188, -0.0, 4.443904], [6.043272, 1.5035, 4.449657]]}}, {"material": "β-AlIn₀.₅Ga₀.₅O₃", "is_an_ordered_model_of_an_alloy": true, "strains_along_the_cell_vectors_in_the_plane_percent": [-2.04, -1.99], "principal_strains_in_the_plane_percent": [-2.04, -1.99], "strain_along_the_growth_percent": 1.8, "mean_bonds_A": {"In–O": 2.122, "Al–O": 1.959, "Al–O in tetrahedra": 1.785, "Ga–O in tetrahedra": 1.823}, "electronic_permittivity_r2scan": 3.44, "share_of_exact_exchange": 0.291, "orbitals_of_the_edges_r2scan": {"valence": {"O 2s": 0.006, "O 2p": 0.969, "Al 3p": 0.016}, "conduction": {"O 2s": 0.266, "O 2p": 0.136, "In 5s": 0.241, "In 5p": 0.024, "Al 3s": 0.101, "Al 3p": 0.009, "Ga 4s": 0.221}}, "gap_eV": {"r²SCAN": 2.95, "HSE06": 4.009, "dielectric-dependent hybrid": 5.141, "that hybrid with spin–orbit coupling": 5.142}, "structure_before_relaxing_A": {"symbols": ["O", "O", "O", "O", "O", "O", "O", "O", "O", "O", "O", "O", "In", "Al", "In", "Al", "Al", "Ga", "Al", "Ga"], "cell": [[12.142, 0.0, 0.0], [0.0, 3.007, 0.0], [-1.320765, 0.0, 5.740515]], "positions": [[1.858146, 0.0, 0.631457], [7.929146, 1.5035, 0.631457], [5.682995, 0.0, 1.475312], [11.753995, 1.5035, 1.475312], [9.46426, 0.0, 2.508605], [3.39326, 1.5035, 2.508605], [1.356975, 0.0, 3.23191], [7.427975, 1.5035, 3.23191], [5.138239, 0.0, 4.265203], [-0.932761, 1.5035, 4.265203], [8.963089, 0.0, 5.109059], [2.892089, 1.5035, 5.109059], [7.599, 0.0, 1.802522], [1.528, 1.5035, 1.802522], [3.222235, 0.0, 3.937993], [9.293235, 1.5035, 3.937993], [10.778463, 0.0, 1.176806], [4.707463, 1.5035, 1.176806], [0.042772, 0.0, 4.56371], [6.113772, 1.5035, 4.56371]]}, "structure_after_relaxing_A": {"symbols": ["O", "O", "O", "O", "O", "O", "O", "O", "O", "O", "O", "O", "In", "Al", "In", "Al", "Al", "Ga", "Al", "Ga"], "cell": [[12.142, 0.0, 0.0], [0.0, 3.007, 0.0], [-1.280799, 0.0, 5.772655]], "positions": [[1.662002, -0.0, 0.574488], [8.135751, 1.5035, 0.593833], [5.583882, -0.0, 1.456689], [11.689616, 1.5035, 1.431812], [9.703765, 0.0, 2.644242], [3.215086, 1.5035, 2.301238], [1.157436, -0.0, 3.128413], [7.646115, 1.5035, 3.471417], [5.277319, 0.0, 4.315965], [-0.828415, 1.5035, 4.340842], [9.199199, 0.0, 5.198167], [2.72545, 1.5035, 5.178821], [7.6591, 0.0, 1.94109], [1.354491, 1.5035, 1.705159], [3.202101, -0.0, 3.831564], [9.50671, 1.5035, 4.067496], [10.811322, 0.0, 1.191477], [4.597385, 1.5035, 1.098137], [0.049879, -0.0, 4.581177], [6.263816, 1.5035, 4.674518]]}}], "superlattice": {"thicknesses_A": {"β-Al₀.₅Ga₁.₅O₃": 14.0, "β-AlIn₀.₅Ga₀.₅O₃": 14.4}, "atoms_held": [1, 4, 7, 10, 13, 16, 19, 21, 23, 25, 26, 28, 31, 34, 37, 39, 41, 44, 46, 48, 51, 53, 54, 56, 58, 60, 63, 66, 69, 72, 75, 78, 80, 82, 85, 88, 91, 93, 95, 98], "structure_before_relaxing_A": {"symbols": ["O", "O", "O", "O", "O", "O", "O", "O", "O", "O", "O", "O", "O", "O", "O", "O", "O", "O", "O", "O", "O", "O", "O", "O", "O", "O", "O", "O", "O", "O", "Al", "Al", "Al", "Ga", "Ga", "Ga", "Al", "Al", "Ga", "Ga", "Ga", "Ga", "Ga", "Ga", "Ga", "Ga", "Ga", "Ga", "Ga", "Ga", "O", "O", "O", "O", "O", "O", "O", "O", "O", "O", "O", "O", "O", "O", "O", "O", "O", "O", "O", "O", "O", "O", "O", "O", "O", "O", "O", "O", "O", "O", "In", "In", "Al", "Al", "In", "In", "In", "Al", "Al", "Al", "Al", "Al", "Ga", "Ga", "Al", "Al", "Al", "Ga", "Ga", "Ga"], "cell": [[12.142, 0.0, 0.0], [0.0, 3.007, 0.0], [5.442612, 0.0, 28.40908]], "positions": [[1.877135, 0.0, 0.618716], [12.620179, 0.0, 6.209693], [11.221223, 0.0, 11.80067], [7.864359, 1.5035, 0.645407], [6.465403, 1.5035, 6.236384], [5.066447, 1.5035, 11.827361], [5.711244, 0.0, 1.439078], [4.312288, 0.0, 7.030055], [2.913332, 0.0, 12.621032], [11.747509, 1.5035, 1.44477], [10.348553, 1.5035, 7.035747], [8.949597, 1.5035, 12.626724], [9.363548, 0.0, 2.403462], [7.964592, 0.0, 7.994439], [6.565636, 0.0, 13.585416], [3.390356, 1.5035, 2.484016], [1.9914, 1.5035, 8.074993], [12.734444, 1.5035, 13.66597], [1.379497, 0.0, 3.187515], [12.122541, 0.0, 8.778492], [7.352688, 1.5035, 3.106961], [5.953732, 1.5035, 8.697938], [5.0318, 0.0, 4.151899], [3.632844, 0.0, 9.742876], [11.137536, 1.5035, 4.146208], [9.73858, 1.5035, 9.737185], [8.865909, 0.0, 4.972262], [7.466953, 0.0, 10.563239], [2.878685, 1.5035, 4.94557], [13.621729, 1.5035, 10.536547], [7.536525, 0.0, 1.753501], [6.137569, 0.0, 7.344478], [4.738613, 0.0, 12.935455], [1.518086, 1.5035, 1.78047], [12.26113, 1.5035, 7.371447], [10.862174, 1.5035, 12.962424], [3.20652, 0.0, 3.837476], [1.807564, 0.0, 9.428453], [9.224958, 1.5035, 3.810507], [7.826002, 1.5035, 9.401484], [10.737857, 0.0, 1.147074], [9.338901, 0.0, 6.738051], [7.939945, 0.0, 12.329028], [4.699772, 1.5035, 1.14132], [3.300816, 1.5035, 6.732297], [14.04386, 1.5035, 12.323274], [12.147188, 0.0, 4.443904], [10.748232, 0.0, 10.034881], [6.043272, 1.5035, 4.449657], [4.644316, 1.5035, 10.040634], [9.666212, 0.0, 17.438258], [8.385414, 0.0, 23.210913], [3.997962, 1.5035, 17.457603], [14.859163, 1.5035, 23.230258], [13.588092, 0.0, 18.320459], [12.307294, 0.0, 24.093114], [7.551826, 1.5035, 18.295582], [6.271027, 1.5035, 24.068237], [5.565976, 0.0, 19.508012], [16.427176, 0.0, 25.280667], [11.219296, 1.5035, 19.165008], [9.938497, 1.5035, 24.937663], [10.442446, 0.0, 14.219528], [9.161646, 0.0, 19.992183], [7.880847, 0.0, 25.764838], [4.789125, 1.5035, 14.562532], [15.650326, 1.5035, 20.335187], [14.369527, 1.5035, 26.107842], [14.562328, 0.0, 15.40708], [13.28153, 0.0, 21.179735], [12.00073, 0.0, 26.95239], [8.456594, 1.5035, 15.431957], [7.175796, 1.5035, 21.204612], [5.894996, 1.5035, 26.977267], [6.342208, 0.0, 16.289282], [5.061409, 0.0, 22.061937], [15.92261, 0.0, 27.834592], [12.01046, 1.5035, 16.269936], [10.72966, 1.5035, 22.042591], [9.448861, 1.5035, 27.815246], [15.66331, 0.0, 18.80486], [14.382511, 0.0, 24.577515], [9.358701, 1.5035, 18.568929], [8.077902, 1.5035, 24.341584], [12.48711, 0.0, 14.922679], [11.206312, 0.0, 20.695334], [9.925512, 0.0, 26.467989], [6.64972, 1.5035, 15.158611], [5.368921, 1.5035, 20.931266], [16.230122, 1.5035, 26.703921], [6.673532, 0.0, 18.055247], [5.392733, 0.0, 23.827902], [12.601596, 1.5035, 17.961907], [11.320796, 1.5035, 23.734562], [9.334888, 0.0, 15.672292], [8.05409, 0.0, 21.444947], [6.77329, 0.0, 27.217602], [3.406826, 1.5035, 15.765633], [14.268026, 1.5035, 21.538288], [12.987228, 1.5035, 27.310943]]}, "structure_after_relaxing_A": {"symbols": ["O", "O", "O", "O", "O", "O", "O", "O", "O", "O", "O", "O", "O", "O", "O", "O", "O", "O", "O", "O", "O", "O", "O", "O", "O", "O", "O", "O", "O", "O", "Al", "Al", "Al", "Ga", "Ga", "Ga", "Al", "Al", "Ga", "Ga", "Ga", "Ga", "Ga", "Ga", "Ga", "Ga", "Ga", "Ga", "Ga", "Ga", "O", "O", "O", "O", "O", "O", "O", "O", "O", "O", "O", "O", "O", "O", "O", "O", "O", "O", "O", "O", "O", "O", "O", "O", "O", "O", "O", "O", "O", "O", "In", "In", "Al", "Al", "In", "In", "In", "Al", "Al", "Al", "Al", "Al", "Ga", "Ga", "Al", "Al", "Al", "Ga", "Ga", "Ga"], "cell": [[12.142, 0.0, 0.0], [0.0, 3.007, 0.0], [5.442612, 0.0, 28.40908]], "positions": [[1.771365, 0.0, 0.503383], [12.620179, 0.0, 6.209693], [11.161558, 0.0, 11.796529], [7.928457, 1.5035, 0.708961], [6.465403, 1.5035, 6.236384], [5.121708, 1.5035, 11.869087], [5.762494, 0.0, 1.420906], [4.312288, 0.0, 7.030055], [3.002709, 0.0, 12.715521], [11.724069, 1.5035, 1.484649], [10.348553, 1.5035, 7.035747], [8.890386, 1.5035, 12.5614], [9.387345, 0.0, 2.418445], [7.964592, 0.0, 7.994439], [6.654062, 0.0, 13.707853], [3.367465, 1.5035, 2.472969], [1.9914, 1.5035, 8.074993], [12.740463, 1.5035, 13.487256], [1.37136, 0.0, 3.163081], [12.122541, 0.0, 8.778492], [7.362979, 1.5035, 3.125552], [5.953732, 1.5035, 8.697938], [5.02692, 0.0, 4.123652], [3.632844, 0.0, 9.742876], [11.138566, 1.5035, 4.178506], [9.73858, 1.5035, 9.737185], [8.865909, 0.0, 4.972262], [7.430552, 0.0, 10.552971], [2.878685, 1.5035, 4.94557], [13.659519, 1.5035, 10.539885], [7.574138, 0.0, 1.812314], [6.137569, 0.0, 7.344478], [4.860575, 0.0, 13.022589], [1.503029, 1.5035, 1.69446], [12.26113, 1.5035, 7.371447], [10.758018, 1.5035, 12.938352], [3.173408, 0.0, 3.830472], [1.807564, 0.0, 9.428453], [9.253216, 1.5035, 3.821452], [7.826002, 1.5035, 9.401484], [10.747647, 0.0, 1.119113], [9.338901, 0.0, 6.738051], [7.896307, 0.0, 12.327516], [4.726983, 1.5035, 1.213191], [3.300816, 1.5035, 6.732297], [14.16274, 1.5035, 12.290458], [12.147188, 0.0, 4.443904], [10.738481, 0.0, 10.030679], [6.043272, 1.5035, 4.449657], [4.665037, 1.5035, 10.065429], [9.640352, 0.0, 17.433269], [8.385414, 0.0, 23.210913], [4.076659, 1.5035, 17.466846], [14.859163, 1.5035, 23.230258], [13.588092, 0.0, 18.320459], [12.306678, 0.0, 24.051124], [7.551826, 1.5035, 18.295582], [6.277017, 1.5035, 24.08692], [5.565976, 0.0, 19.508012], [16.418886, 0.0, 25.25888], [11.219296, 1.5035, 19.165008], [9.949988, 1.5035, 24.965902], [10.522098, 0.0, 14.336768], [9.161646, 0.0, 19.992183], [7.900457, 0.0, 25.777944], [4.755369, 1.5035, 14.377232], [15.650326, 1.5035, 20.335187], [14.355382, 1.5035, 26.097136], [14.641689, 0.0, 15.535969], [13.28153, 0.0, 21.179735], [12.050765, 0.0, 26.894141], [8.403755, 1.5035, 15.374562], [7.175796, 1.5035, 21.204612], [5.870452, 1.5035, 26.982442], [6.289295, 0.0, 16.260819], [5.061409, 0.0, 22.061937], [15.858964, 0.0, 27.731539], [12.016142, 1.5035, 16.29755], [10.72966, 1.5035, 22.042591], [9.560307, 1.5035, 27.908959], [15.66331, 0.0, 18.80486], [14.345888, 0.0, 24.571681], [9.358701, 1.5035, 18.568929], [8.10174, 1.5035, 24.346502], [12.610023, 0.0, 15.001068], [11.206312, 0.0, 20.695334], [9.948671, 0.0, 26.533828], [6.563973, 1.5035, 15.115293], [5.368921, 1.5035, 20.931266], [16.21393, 1.5035, 26.618064], [6.65291, 0.0, 18.045842], [5.392733, 0.0, 23.827902], [12.611855, 1.5035, 17.977654], [11.320796, 1.5035, 23.734562], [9.300203, 0.0, 15.685025], [8.05409, 0.0, 21.444947], [6.767376, 0.0, 27.179568], [3.518964, 1.5035, 15.742613], [14.268026, 1.5035, 21.538288], [12.993396, 1.5035, 27.354467]]}}, "run_times": ["r²SCAN relaxation of a strained layer in the DFT code (20 atoms): 17 s on 16 vCPUs (AMD EPYC).", "r²SCAN bands and permittivity of a strained layer in the DFT code (20 atoms): 79 s on 16 vCPUs (AMD EPYC).", "r²SCAN, HSE06, dielectric-dependent hybrid and spin–orbit levels of a strained layer in the DFT code (20 atoms): 54 s on 16 vCPUs (AMD EPYC).", "r²SCAN relaxation of a strained layer in the DFT code (20 atoms): 54 s on 16 vCPUs (Intel Xeon).", "r²SCAN bands and permittivity of a strained layer in the DFT code (20 atoms): 224 s on 16 vCPUs (AMD EPYC).", "r²SCAN, HSE06, dielectric-dependent hybrid and spin–orbit levels of a strained layer in the DFT code (20 atoms): 82 s on 16 vCPUs (Intel Xeon).", "r²SCAN relaxation of the superlattice (100 atoms): 72 s on 16 vCPUs (AMD EPYC)."]}